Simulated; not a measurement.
{"title": "Diffusion of Os through TaB₂, as an interstitial", "series": ["Guests in TaB₂, between the sites", "Os in conducting borides, oxides and phosphides, between the sites"], "method": "Plane-wave PAW DFT in our DFT code, in a neutral periodic cell of the ideal crystal, of fixed size, at 0 K, with no zero-point energy or spin–orbit coupling. The learned potentials PET-MAD-S 1.6 and PET-OMat-S 1.0 proposed starting structures, and give none of the values. r²SCAN relaxed them with quicker settings: a 2×2×2 k-mesh, a smearing of 0.2 eV, coarser grids, larger cores for a host's late metals, and plane waves that fade out around 390 eV. r²SCAN's energies are single points at those structures, on a 6×6×5 mesh (interpolated from a coarser one) with that cutoff at 570 eV and a search for lower electronic and magnetic states, and are extrapolated from a smearing of 0.1 eV to none. PBEsol, RPBE and optB86b-vdW gave single points on the coarse mesh, with spin only where r²SCAN has moments and with those structures stretched to each one's own lattice, and take r²SCAN's correction for the mesh. Tantalum has 13 valence electrons.", "search": "As the barrier was high, each potential led a search of its own. In the one that is kept, the potential found 17 forms and tried 101 paths between them. Over both, r²SCAN made 96 relaxations, screened the saddles that could matter by single points, and made 99 climbing-image elastic bands, from bent starts. No saddle's vibrations were calculated. The search lets the guest push out a host atom that stays near, but adds no other defect to the ideal crystal. This is diffusion through the perfect lattice, while in a real film grain boundaries are often much faster.", "definitions": "The migration barrier is the highest saddle of the lowest path found on which the guest can travel without end, over the defect's lowest form. The highest saddle over the guest's own element is the solution energy plus the barrier. The guest comes from hexagonal close-packed Os. A relaxation volume is by how much the defect would swell the crystal at a fixed shape (which the bulk modulus also assumes), and directions are on the conventional cell's three axes.", "known_errors": "Interstitials' barriers in compounds haven't been checked against measurements. In tests, a final mesh 1.6 times as dense moved 9 barriers by 0.01 eV on average (0.4% of their size, and 0.03 eV at most), and 21 vacancies' formation energies by 0.03 eV on average (1.4% of their size, and 0.13 eV at most). Cells of twice the size moved 14 barriers by 0.09 eV on average (3.0% of their size, and 0.39 eV at most), and 12 vacancies' formation energies by 0.07 eV on average (2.3% of their size, and 0.29 eV at most). VASP in our DFT code's place moved 7 barriers by 0.01 eV on average (0.3% of their size, and 0.02 eV at most), and 4 vacancies' formation energies by 0.01 eV on average (0.3% of their size, and 0.02 eV at most). The search can miss a lower path or form. Of 53 routes that a test searched again, twice as hard and with other potentials, 4 ended with a saddle or a resting form over 0.1 eV lower, and 2 with one that much higher, by up to 23% of the barrier. ", "host": {"name": "TaB₂", "structure": "AlB₂ type", "space_group": "P6/mmm (191)", "r²SCAN lattice constants, Å": [3.09, 3.09, 3.304], "r²SCAN bulk modulus, GPa": 315, "supercell": "192 sites, at least 12.36 Å from their images", "formation energy, eV per atom": {"r²SCAN": -0.68, "PBEsol": -0.71, "RPBE": -0.63, "optB86b-vdW": -0.66}, "r²SCAN mean Bader charges, e": {"Ta": 1.53, "B": -0.77}}, "values": {"migration barrier, eV": {"r²SCAN": 4.34, "PBEsol": 4.44, "RPBE": 4.1, "optB86b-vdW": 4.17}, "solution energy, eV": {"r²SCAN": 7.08, "PBEsol": 7.43, "RPBE": 6.72, "optB86b-vdW": 7.05}, "highest saddle over the guest's own element, eV": {"r²SCAN": 11.42, "PBEsol": 11.87, "RPBE": 10.82, "optB86b-vdW": 11.22}, "directions": "That barrier is for travel within the (0 0 1) plane or any equivalent.", "migration barrier in all three dimensions (an upper bound), eV": {"r²SCAN": 5.01, "PBEsol": 4.79, "RPBE": 4.83, "optB86b-vdW": 4.74}, "with the guest never resting on a host atom's site": {"lowest such form over the lowest of all, eV": {"PBEsol": 4.41, "RPBE": 4.02, "optB86b-vdW": 4.08}, "migration barrier from that form, eV": {"PBEsol": 0.03, "RPBE": 0.52, "optB86b-vdW": 0.33}}}, "rates": {"about": "Each is log₁₀ of a rate in s⁻¹, as ν exp(−E/kT) with that functional's energy. ν is 23 THz, the frequency in a sine-shaped well of the limiting hop's r²SCAN height, length and mass. That leaves out the entropy and the number of equivalent hops, which can add two or more decades, and an error of 0.1 eV is 0.75 decades at 400 °C.", "one interstitial's passages over the highest saddle": {"100 °C": {"r²SCAN": -45.3, "PBEsol": -46.6, "RPBE": -42.0, "optB86b-vdW": -43.0}, "400 °C": {"r²SCAN": -19.2, "PBEsol": -19.9, "RPBE": -17.3, "optB86b-vdW": -17.9}, "800 °C": {"r²SCAN": -7.0, "PBEsol": -7.5, "RPBE": -5.9, "optB86b-vdW": -6.2}}}, "the lowest form, in r²SCAN": {"form": "The guest is on a site of B, 0.05 Å from its centre. Empty or shared site: B (1.7 Å from the guest). An atom of B (2.0 Å from the guest) lies off the sites, 1.55 Å from an atom of B. An atom of B (2.0 Å from the guest) lies off the sites, 1.55 Å from an atom of B.", "guest's nearest atoms' distances, Å": {"B": [1.99, 1.99, 2.04, 2.04]}, "guest's moment, μB": 0.0, "relaxation volume, Å³": 26.7, "atoms around the guest (x y z from it, Å)": "B -1.69 1.05 0.00; B 1.69 1.05 0.00; B 0.00 -1.89 0.77; B 0.00 -1.89 -0.77; Ta 0.00 1.90 -1.82; Ta 0.00 1.90 1.82; Ta -1.64 -0.86 1.89; Ta 1.65 -0.86 1.89; Ta -1.64 -0.86 -1.89; Ta 1.65 -0.86 -1.89; B -1.43 -2.62 0.00; B 1.43 -2.62 0.00; B -3.11 0.05 0.00; B 3.11 0.05 0.00; B 1.57 2.76 0.00; B -1.57 2.76 0.00; B 0.00 0.05 -3.37; B 0.00 0.05 3.37; B -3.03 -1.72 0.00; B 3.03 -1.72 0.00"}, "the highest saddle, in r²SCAN": {"on a hop in which": "an atom of B moves 1.85 Å", "guest's nearest atoms' distances, Å": {"B": [2.13, 2.14, 2.15, 2.35, 2.6], "Ta": [2.57, 2.59, 2.63, 2.65]}, "guest's moment, μB": 0.0, "relaxation volume, Å³": 30.9, "atoms around the guest (x y z from it, Å)": "B 0.34 2.10 -0.04; B 1.91 -0.65 0.73; B 1.88 -0.67 -0.80; B -0.91 -2.07 0.65; Ta -1.22 1.32 1.84; Ta -1.22 1.28 -1.89; B -2.57 0.35 -0.04; Ta 0.46 -1.52 2.10; Ta 0.37 -1.59 -2.09; B -1.13 -2.51 -0.79; Ta 1.92 1.27 1.81; Ta 1.90 1.25 -1.87; B 1.94 -2.27 -0.05; B 0.33 -3.16 -0.04; B -1.17 3.02 -0.04; B 3.32 0.21 -0.04; B -2.68 2.12 -0.03; B 0.39 0.36 3.40; B 0.38 0.32 -3.44"}, "path": {"about": "Energies here are r²SCAN's with the quicker settings, over form A, which is the lowest with the final ones. These hops can be repeated without end, and each round advances the guest by 1.55 Å along [1 1 0] on average.", "forms": {"A": {"energy, eV": 0.0, "form": "The guest is on a site of B, 0.05 Å from its centre. Empty or shared site: B (1.7 Å from the guest). An atom of B (2.0 Å from the guest) lies off the sites, 1.55 Å from an atom of B. An atom of B (2.0 Å from the guest) lies off the sites, 1.55 Å from an atom of B."}, "B": {"energy, eV": 0.29, "form": "The guest is on a site of B, 0.11 Å from its centre. An atom of B (2.0 Å from the guest) lies off the sites, 1.66 Å from an atom of B."}, "C": {"energy, eV": 0.39, "form": "The guest is on a site of B, 0.08 Å from its centre. An atom of B (2.0 Å from the guest) lies off the sites, 1.6 Å from an atom of B."}, "D": {"energy, eV": 4.13, "form": "The guest lies off the sites, 0.71 Å from the nearest. Empty or shared sites: B (0.7 Å from the guest), B (1.1 Å from the guest), B (2.1 Å from the guest), B (2.4 Å from the guest). An atom of B (2.2 Å from the guest) lies off the sites, 1.52 Å from an atom of B. An atom of B (2.2 Å from the guest) lies off the sites, 1.52 Å from an atom of B. An atom of B (2.5 Å from the guest) lies off the sites, 1.52 Å from an atom of B. An atom of B (2.5 Å from the guest) lies off the sites, 1.52 Å from an atom of B."}}, "hops": [{"from": "A", "to": "B", "in which": "an atom of B moves 0.73 Å and an atom of B moves 0.63 Å", "top, eV": 0.58}, {"from": "B", "to": "C", "in which": "an atom of B moves 1.59 Å", "top, eV": 0.94}, {"from": "C", "to": "B", "in which": "an atom of B moves 1.59 Å", "top, eV": 0.94}, {"from": "B", "to": "A", "in which": "an atom of B moves 0.73 Å and an atom of B moves 0.63 Å", "top, eV": 0.58}, {"from": "A", "to": "D", "in which": "an atom of B moves 1.85 Å", "top, eV": 4.23}, {"from": "D", "to": "D", "in which": "the guest moves 0.38 Å", "top, eV": 4.19}, {"from": "D", "to": "A", "in which": "an atom of B moves 1.85 Å", "top, eV": 4.23}]}, "notes_on_the_results": {"doubts": ["In r²SCAN this ideal crystal would gain by forming vacancies at any chemical potentials, so a real one probably differs from it, and nothing is given for an equilibrium."]}, "run_times": ["r²SCAN relaxation of the perfect supercell, in our DFT code (192 atoms): 106 s on 16 vCPUs (AMD EPYC).", "r²SCAN single points at the full cutoff, on the fine mesh with a search for lower electronic states, and on the coarse mesh, in our DFT code, 7 runs (192 to 193 atoms): 41 to 46 s each on one H100.", "single points in PBEsol, RPBE, optB86b-vdW, in our DFT code, 2 runs (192 to 193 atoms): 11 to 43 s each on one H100.", "relaxations of a reference crystal or molecule in each functional, in our DFT code, 8 runs (1 to 36 atoms): 11 to 83 s each on 8 vCPUs (AMD EPYC, AMD EPYC 9755).", "a search for forms and paths with the learned potential PET-OMat-S 1.0, which only proposes structures (193 atoms): 2,347 s on 8 vCPUs (Intel Xeon).", "a stretch of the search for the lowest path, which is many r²SCAN relaxations and elastic bands, in our DFT code, 2 runs (193 atoms): 949 to 2,519 s each on one H100.", "a search for forms and paths with the learned potential PET-MAD-S 1.6, which only proposes structures (193 atoms): 7,488 s on 8 vCPUs (Intel Xeon)."]}